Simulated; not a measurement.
{"formula": "C11H8N4", "space_group": "P2_1/m", "property": "electric field gradients and quadrupole couplings", "method": {"name": "r²SCAN+rVV10", "program": "dft", "known_error": "In our tests on 74 crystals, 83 quadrupole couplings of various elements lay typically 10% from the measured ones, and within 25% four times in five, though small ones can be far off."}, "notes": ["The gradients are for atoms at rest. Vzz is the tensor's principal value of largest size. A coupling is the size of eQVzz/h, for the isotope's tabulated quadrupole moment Q (Stone, IAEA, INDC(NDS)-0833, 2021). A site's number counts its element's sites in the structure's order.", "Our tests had no ²H, and no ¹⁴N in a molecule. Where water or a CH₃, NH₃ or NH₄ group turns, a measured coupling is an average, and can be far smaller."], "caution": "Some of these results are doubtful; see the notes after them.", "structure": {"cell": {"a": 3.788, "b": 13.037, "c": 9.004, "beta": 99.17}, "sites": [["C", "2e", 0.1151, 0.25, 0.1266], ["C", "4f", 0.0248, 0.6544, 0.9675], ["C", "4f", 0.2298, 0.6981, 0.1085], ["C", "4f", 0.3776, 0.1983, 0.6416], ["C", "4f", 0.4124, 0.5203, 0.6759], ["C", "4f", 0.4226, 0.6417, 0.2335], ["H", "2e", 0.406, 0.25, 0.1518], ["H", "2e", 1.0208, 0.25, 0.2349], ["H", "4f", 0.1877, 0.1032, 0.0087], ["H", "4f", 0.1969, 0.606, 0.9101], ["H", "4f", 0.2242, 0.1554, 0.5501], ["N", "4f", 0.2671, 0.586, 0.6018], ["N", "4f", 0.4118, 0.5413, 0.2238]], "relaxed_in": "r²SCAN+rVV10", "starting_structure": "a measured one from the Crystallography Open Database"}, "values": {"sites": {"C1": {"Vzz_1e21_V_per_m2": 1.38, "asymmetry": 0.8}, "C2": {"Vzz_1e21_V_per_m2": 1.05, "asymmetry": 0.24}, "C3": {"Vzz_1e21_V_per_m2": 3.2, "asymmetry": 0.45}, "C4": {"Vzz_1e21_V_per_m2": 3.48, "asymmetry": 0.56}, "C5": {"Vzz_1e21_V_per_m2": -2.69, "asymmetry": 0.13}, "C6": {"Vzz_1e21_V_per_m2": 3.65, "asymmetry": 0.57}, "H1": {"Vzz_1e21_V_per_m2": 2.83, "asymmetry": 0.03, "isotope": "2H", "quadrupole_coupling_size_MHz": 0.196, "highest_NQR_line_MHz": 0.148}, "H2": {"Vzz_1e21_V_per_m2": 2.74, "asymmetry": 0.01, "isotope": "2H", "quadrupole_coupling_size_MHz": 0.189, "highest_NQR_line_MHz": 0.143}, "H3": {"Vzz_1e21_V_per_m2": 2.75, "asymmetry": 0.03, "isotope": "2H", "quadrupole_coupling_size_MHz": 0.19, "highest_NQR_line_MHz": 0.144}, "H4": {"Vzz_1e21_V_per_m2": 2.76, "asymmetry": 0.02, "isotope": "2H", "quadrupole_coupling_size_MHz": 0.19, "highest_NQR_line_MHz": 0.144}, "H5": {"Vzz_1e21_V_per_m2": 2.66, "asymmetry": 0.07, "isotope": "2H", "quadrupole_coupling_size_MHz": 0.184, "highest_NQR_line_MHz": 0.141}, "N1": {"Vzz_1e21_V_per_m2": -6.25, "asymmetry": 0.63, "Vzz_axis": "towards a neighbouring C", "isotope": "14N", "quadrupole_coupling_size_MHz": 3.09, "highest_NQR_line_MHz": 2.81}, "N2": {"Vzz_1e21_V_per_m2": -8.36, "asymmetry": 0.18, "Vzz_axis": "at 56° to its shortest bond (to C)", "isotope": "14N", "quadrupole_coupling_size_MHz": 4.13, "highest_NQR_line_MHz": 3.28}}}, "ground_state": {"method": "r²SCAN+rVV10", "program": "dft", "energy_above_hull_meV_per_atom": 311, "magnetic_order": "none"}, "notes_on_the_results": {"notes": ["By Löwdin's projections, N1's p orbital along the axis of Vzz holds 1.46 electrons, and the two across it 1.14 each on average; N2's p orbital along the axis of Vzz holds 1.56 electrons, and the two across it 1.18 each on average. These counts move charge from anions to cations, so they compare only between sites with like neighbours, and to about 0.03 electron. In our tests such counts followed large changes of a gradient, but not always those of about 10%.", "Where the asymmetry is near 1, Vzz's sign and axis say little.", "The remaining notes are on the crystal's structure and ground state.", "Its volume ends 8% smaller and its cell's a ends 6% shorter than in the measured structure from which it began. The calculation leaves out thermal and zero-point expansion.", "In our tests on crystals of molecules, so narrow a gap in r²SCAN+rVV10 was typically 25 to 40% narrower than HSE06's, which may itself be too narrow."]}, "run_times": {"this_property": ["r²SCAN+rVV10 single point with electric field gradients (46 atoms, 96 k-points): 11 s on 16 vCPUs (AMD EPYC).", "r²SCAN+rVV10 single point (46 atoms, 96 k-points): 19 s on 16 vCPUs (AMD EPYC).", "Together these used 8.0 vCPU-minutes."]}}